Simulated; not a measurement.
{"step": "CHCHCHCHC* → CHCHCHC* + CH*", "face": "η₂-CuAl(001)", "about": "Part of a network of reactions for the thermal atomic layer deposition of CuAl on itself. The slab was cut from the crystal at rev-vdW-DF2's lattice (a = 12.064, b = 4.085, c = 6.914 Å), and is 11.3 Å thick, with its lowest 70% of atoms held and Al and Cu outermost. That cell is monoclinic, with β = 124.9°. In rev-vdW-DF2 it had the lowest surface energy of 43 endings of 6 low-index faces that aren't polar, each in its smallest cell, at chemical potentials midway between those of the film's equilibria with its two neighbouring solids. In rev-vdW-DF2's tests of this slab with Cl, CO and an adatom, a finer k-mesh than the energies' moved an energy of adsorption by up to 0.02 eV (1.6%), a wider cell (where the site was the same) by 0.01 eV (1.1%), and more held layers by 0.05 eV (3.6%), where the percentages are of those energies' mean size. The film is taken to be this form of the crystal, though it may grow in another, or be amorphous.", "method": "Plane-wave PAW DFT in our DFT code. rev-vdW-DF2 made the structures and vibrations, from starts that learned potentials proposed, and r²SCAN+rVV10, optB88-vdW and RPBE are single points on those structures. optB88-vdW is close kin to rev-vdW-DF2, so their agreement shows little, and RPBE has no dispersion, so it binds large fragments too weakly. A star marks what is adsorbed. Each fragment is alone in its cell on a clean face, where a film that grows is crowded and rough. Energies are electronic, with no zero-point energy unless they say so. The slab is Al60Cu55, with its lowest 80 atoms held, in a cell of 1.23 nm² by 27.5 Å, with a dipole correction. Its k-mesh is 2×2 shifted for structures and 3×3 shifted for energies, which are extrapolated from a Gaussian smearing of 0.2 eV. Each energy had a search for lower electronic states. rev-vdW-DF2's also tested for a magnet, and the other methods have spin only where it found one. Wavenumbers are with the slab held still, so by the reduced mass the stretch of a bond to one of its atoms is too low, by up to about half where that atom is much the lighter. Reactants and products are each at their lowest found, and apart, from runs that aren't among those timed here. Atoms count as bonded within 1.22 times the sum of their covalent radii plus 0.1 Å, and hollows of different stacking aren't told apart.", "search": "The learned potential PET-MAD began 18 scans and 40 guesses with the bonds half made, and refined the lowest, which it also tried at 24 other places. Another learned potential climbed from 32 copies of the lowest tops. DFT tried 3 of the lowest paths, and a lower one may exist. Moves between sites and conformers are taken to be faster than the step. One calculator jumped between all these structures, which is the likely cause of any warning on its trajectory's energy.", "known_errors": ["Against 15 barriers of small molecules on Ru, Rh, Ir and NiAl, derived from measurements (three are those of functionals that match molecular beams, one of them RPBE), the mean absolute error was 0.41 eV (46% of the mean size) in rev-vdW-DF2, 0.50 (55%) in r²SCAN+rVV10, 0.35 (39%) in optB88-vdW and 0.16 (18%) in RPBE. On average rev-vdW-DF2 put the 7 from the gas 0.56 eV (77%) too low, the 5 splittings on the surface 0.29 eV (31%) too low and the 3 recombinations 0.28 eV (22%) too high. In rev-vdW-DF2, 29 differences between them of over 0.2 eV (0.87 on average) were 58% off, and 86% had the right sign. So rev-vdW-DF2 missed our pass mark (0.2 eV and 25%, with differences under 50% off and 85% right in sign). RPBE met it. Trends between faces are barely tested. No measured case had a halogen, a precursor or a large ligand, or was on Mo or a silicide.", "A random 162 steps were searched again on PET-MAD alone, about three times as hard and from another seed. In rev-vdW-DF2 its top was over 0.1 eV lower (about 14% of a typical barrier) in 24, and that much higher in 11. Only 10 of the lower ones were converged saddles that lead to the products, and those were at most 0.5 eV lower.", "As a test of the program alone, VASP made r²SCAN+rVV10 single points on the same structures for 1099 steps of smaller fragments without spin. Its barriers differed from our DFT code's by a mean 0.004 eV (0.6% of their mean size), and by at most 0.03."], "outcome": "The top is a saddle that was converged on DFT's forces, with a negative curvature along its mode. DFT relaxations from its two sides gave the structures before and after it. Those could stop at 0.05 eV/Å, so either may be a shelf and no true minimum.", "top_above_the_reactants_eV": {"rev-vdW-DF2": 1.5, "r²SCAN+rVV10": 1.64, "optB88-vdW": 1.42, "RPBE": 1.66, "range": "0.24 eV, 15% of their mean size (0.22 eV without RPBE)"}, "reaction_energy_eV": {"rev-vdW-DF2": 0.42, "r²SCAN+rVV10": 0.34, "optB88-vdW": 0.4, "RPBE": 0.55, "range": "0.21 eV, 49% of their mean size (0.08 eV without RPBE)", "signs": "agree"}, "rates": {"about": "By transition-state theory, at kT/h over the highest in free energy of the top and the two sides, with no tunnelling, diffusion or count of equivalent paths. Where two fragments meet, a constant is per site, and is to be multiplied by both coverages. The adsorbate's atoms vibrate harmonically on a rigid slab, with imaginary modes and those under 50 cm⁻¹ raised to that, which understates the entropy of what is loosely bound.", "°C": [200, 300, 400], "forward": {"rev-vdW-DF2_zero_point_change_to_the_top_eV": -0.13, "rev-vdW-DF2_prefactor_over_the_top_at_300_°C_per_s": "2.9e+12", "log10_rate_constant_per_s": {"rev-vdW-DF2": [-2.2, 0.4, 2.3], "r²SCAN+rVV10": [-3.7, -0.8, 1.2], "optB88-vdW": [-1.4, 1.1, 2.8], "RPBE": [-3.9, -1.0, 1.1], "range": [2.5, 2.1, 1.7], "range_without_RPBE": [2.3, 1.9, 1.6]}}, "backward": {"rev-vdW-DF2_zero_point_change_to_the_top_eV": -0.03, "rev-vdW-DF2_prefactor_over_the_top_at_300_°C_per_s": "3.5e+12", "log10_rate_constant_per_s": {"rev-vdW-DF2": [1.3, 3.3, 4.7], "r²SCAN+rVV10": [-1.1, 1.3, 3.0], "optB88-vdW": [1.9, 3.8, 5.1], "RPBE": [0.9, 3.0, 4.4], "range": [3.0, 2.5, 2.1], "range_without_RPBE": [3.0, 2.5, 2.1]}}}, "in_rev-vdW-DF2": {"apart": {"CHCHCHCHC*": "C to 2 Al and 2 Cu; C to 1 Al", "CH*": "C to 2 Al and 2 Cu", "CHCHCHC*": "C to 2 Al and 2 Cu; C to 1 Al"}, "along_the_path": {"before": {"eV_against_the_top_on_the_structures_mesh": -1.09, "parting_C6–C8_Å": 1.55, "bonded": "C to 2 Al and 2 Cu; C to 1 Al; C to 2 Al"}, "top": {"eV_against_the_top_on_the_structures_mesh": 0.0, "parting_C6–C8_Å": 2.57, "bonded": "C to 2 Al and 2 Cu; C to 1 Al; C to 2 Al"}, "after": {"eV_against_the_top_on_the_structures_mesh": -0.53, "parting_C6–C8_Å": 3.34, "bonded": "C to 2 Al and 2 Cu; C to 1 Al; C to 3 Al and 1 Cu"}}, "at_the_top": {"bonds_to_the_slab_Å": {"C1–Al(s)": [1.96, 2.06], "C1–Cu(s)": [2.13, 2.16], "C6–Al(s)": [1.96], "C8–Al(s)": [1.98, 2.0]}, "own_bonds_Å": {"C1–C2": 1.43, "C2–H3": 1.1, "C2–C4": 1.42, "C4–H5": 1.1, "C4–C6": 1.39, "C6–H7": 1.09, "C8–H9": 1.1}, "bader_charge_e": -3.55, "bader_charges_e": {"C1": -1.46, "C2": -0.03, "H3": 0.01, "C4": -0.04, "H5": 0.01, "C6": -0.66, "H7": 0.02, "C8": -1.44, "H9": 0.03}, "work_function_eV": {"clean": 4.09, "with_it": 4.16}, "d_band_centre_of_the_bonded_atoms_when_clean_eV": -3.45, "largest_move_of_a_slab_atom_Å": 0.68, "wavenumbers_cm-1": "110i 109 147 173 285 338 405 444 454 498 583 635 699 770 775 841 924 1009 1077 1163 1221 1352 1420 2976 2984 3021 3069", "structure_Å": "C1 0.00 0.00 0.97; C2 0.04 0.10 2.39; H3 -0.29 -0.73 3.02; C4 0.49 1.28 3.05; H5 0.45 1.31 4.15; C6 0.99 2.32 2.28; H7 1.42 3.20 2.77; C8 -0.80 3.96 1.42; H9 -0.84 4.15 2.50; Al(s) -0.80 -1.46 -0.06; Cu(s) -1.55 0.98 -0.13; Cu(s) 1.70 -0.92 0.01; Al(s) 0.90 1.77 0.40; Al(s) 0.46 4.85 0.18; Al(s) -2.37 3.41 0.31"}}, "run_times": ["a search for a fragment's poses with the learned potential PET-MAD (124 atoms): 1,214 s on 16 vCPUs (AMD EPYC).", "a search for a step's saddles with the learned potential PET-MAD (124 atoms): 1,907 s on 16 vCPUs (AMD EPYC).", "rev-vdW-DF2 search for a saddle and its ends in our DFT code, with the learned potential PET-MAD choosing the steps, 2 runs (124 atoms): 642 to 1,254 s each on 16 vCPUs (Intel Xeon).", "rev-vdW-DF2 relaxation of a slab in our DFT code (115 atoms): 109 s on 16 vCPUs (Intel Xeon).", "rev-vdW-DF2 single point on a slab in our DFT code, with a search for lower electronic states, 3 runs (115 to 124 atoms): 61 to 698 s each on 16 vCPUs (Intel Xeon).", "r²SCAN+rVV10 single point on a slab in our DFT code, with a search for lower electronic states, 2 runs (115 to 124 atoms): 171 to 198 s each on 16 vCPUs (AMD EPYC).", "optB88-vdW single point on a slab in our DFT code, with a search for lower electronic states, 2 runs (115 to 124 atoms): 61 to 266 s each on 16 vCPUs (AMD EPYC, Intel Xeon).", "RPBE single point on a slab in our DFT code, with a search for lower electronic states, 2 runs (115 to 124 atoms): 43 to 68 s each on 16 vCPUs (AMD EPYC, Intel Xeon).", "searches for saddles and their ends with a learned potential, and not DFT (124 atoms): 23 s on one shared H100.", "rev-vdW-DF2 force constants of an adsorbate by finite differences in our DFT code, 2 runs (124 atoms): 542 to 824 s each on 16 vCPUs (AMD EPYC)."]}